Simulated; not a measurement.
{"formula": "Fe8Co2Ge", "space_group": "C2/m", "property": "magnetocrystalline anisotropy and orbital moments", "method": {"name": "r²SCAN with spin–orbit coupling, in the projected form, by second variation, summed by tetrahedra, without the spins' canting", "program": "dft", "known_error": "On 20 ferromagnetic metals in our tests, given their measured structures and orders, it had the measured easy direction for 16 and the anisotropy constant within a factor of two for 10, but another order can reverse its sign. r²SCAN has no unique form for spins that can tilt. On 60 random magnets with small cells, in the DFT code but with smearing, older PAW data and coarser k-meshes, the spin–orbit part in its multicollinear form, which we trust less, differed from the projected form's by a median of 21%, and had the other sign for 6."}, "notes": ["The anisotropy field is 2K/M, the magnetic hardness is √(K/μ₀M²), and the bound on the energy product is for a coercivity as large as that field.", "The anisotropy is for 0 K, and includes the dipolar energy. We haven't tested the orbital moments against measurements.", "An element's sites are numbered as they come in the structure.", "The remaining notes are on the crystal's structure and ground state.", "r²SCAN puts the magnetic metals Cr, Fe and Co too low in energy beside many of their compounds, so one that has been made can seem unstable, most of all where that element is among its competing phases.", "r²SCAN can give a metal moments that are too large, or that the real one lacks, and can choose the wrong order."], "structure": {"cell": {"a": 14.516, "b": 2.918, "c": 6.351, "beta": 105.54}, "sites": [["Fe", "4i", 0.0921, 0, 0.4498], ["Fe", "4i", 0.1811, 0, 0.9033], ["Fe", "4i", 0.3581, 0, 0.8154], ["Fe", "4i", 0.4546, 0, 0.2795], ["Co", "4i", 0.273, 0, 0.3654], ["Ge", "2a", 0, 0, 0]], "relaxed_in": "r²SCAN", "starting_structure": "a calculated one from the Alexandria database"}, "values": {"anisotropy_constant_MJ_per_m3": 1.51, "anisotropy_energy_meV_per_magnetic_atom": 0.12, "easy_axis": "b", "hard_axis": "[102]", "direction_is_clear_of_the_k_point_error": true, "anisotropy_field_T": 1.7, "magnetic_hardness_parameter": 0.61, "bound_on_the_energy_product_kJ_per_m3": 1003, "spin_magnetisation_T": 2.25, "orbital_moments_μB": {"spins along b": {"Fe1": 0.053, "Fe2": 0.055, "Fe3": 0.071, "Fe4": 0.071, "Co": 0.081}, "spins along [−0.35 0 1]": {"Fe1": 0.049, "Fe2": 0.051, "Fe3": 0.061, "Fe4": 0.058, "Co": 0.072}}}, "ground_state": {"method": "r²SCAN", "program": "dft", "energy_above_hull_meV_per_atom": 53, "magnetic_order": "ferromagnetic"}, "notes_on_the_results": {"notes": ["Spin–orbit coupling is added to the collinear state by second variation. In r²SCAN the spin moments within atomic spheres are Fe1 2.84, Fe2 2.86, Fe3 2.74, Fe4 2.68, Co 2.01, Ge −0.09 μB. The magnetic atoms are taken to be those of Fe1, Fe2, Fe3, Fe4 and Co.", "The easiest direction is b. Spins along [−0.35 0 1] cost 0.122 meV per magnetic atom more, and along [102], the hardest, 0.155. The barrier between the first two is K = 1.51 MJ/m³, to within about 0.14 from the k-points and how they are summed.", "In meV per magnetic atom, the energy along [−0.35 0 1] less that along b is made of +0.094 from spin–orbit coupling in second variation with smearing, +0.022 from removing the smearing and +0.005 from the dipolar fields between the atoms (without a sample's shape). Half the change in each element's spin–orbit energy is Fe +0.061, Co +0.035, Ge −0.003. That splits what two elements cause together equally between them, and would add up to the first part if second order were exact.", "Orbital moments are means over a site's atoms, projected on orthogonalised (Löwdin) atomic orbitals, in second variation, and positive where parallel to the atom's spin.", "The dipolar part is summed over the spin density of the run without spin–orbit coupling. It leaves out each atom's field on itself, taking an atom to be all the points that lie nearest to it.", "In its projected form, r²SCAN sees the spin density only along the direction that is being tested, so a tilt of the spins away from that direction has no exchange field. Symmetry lets the spins cant when they lie along some of these directions. The projected form leaves out the energy of that canting, which can exceed the whole anisotropy, and reverse its sign.", "The finest k-mesh has 10,935 points. The directions' energies are summed on it by tetrahedra, which have no smearing but converge more slowly with the k-mesh. The density, the spin and orbital moments and the elements' shares have a Gaussian smearing of 0.1 eV. The PAW data and the cutoff, of 561 eV, are the defaults of the DFT code."]}, "run_times": {"this_property": ["r²SCAN single point (11 atoms, 405 k-points, spin-polarised): 43 s on 8 vCPUs (Intel Xeon).", "NumPy and SciPy, dipolar sum over the spin density: 4 s on 8 vCPUs (Intel Xeon).", "r²SCAN single point with force-theorem magnetic anisotropy, continued from the converged state, 2 runs (11 atoms, 405 k-points, spin-polarised): 8.1 min (3,240-point k-mesh for the non-self-consistent bands) and 22 min (10,935-point k-mesh for the non-self-consistent bands) on 8 vCPUs (Intel Xeon).", "Together these used 4.1 vCPU-hours."]}}